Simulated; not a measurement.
{"formula": "Mg2CoIn", "space_group": "Cmcm", "property": "Bader charges", "method": {"name": "r²SCAN, with Bader's analysis of the density", "program": "our DFT code", "known_error": "In our tests on over 100 crystals, our DFT code's and VASP's mean charges of an element differed by 0.01 e in the median, and by about 0.3 e at most, in perchlorates, where our DFT code's match a calculation with all the electrons."}, "notes": ["A Bader charge is not an oxidation state: in a salt it's usually smaller, and in an alloy it also counts how the atoms share the space.", "Our own script averages the atoms' charges, and gives any maximum of the density on a bond between two like atoms of a non-metal or metalloid to those atoms.", "Electrons between the atoms, as in an electride, count as an atom's unless the density has a maximum there.", "The remaining notes are on the crystal's structure and ground state.", "r²SCAN puts the magnetic metals Cr, Fe and Co too low in energy beside many of their compounds, so one that has been made can seem unstable, most of all where that element is among its competing phases.", "r²SCAN can give a metal moments that are too large, or that the real one lacks, and can choose the wrong order."], "caution": "The crystal's structure or ground state is in some doubt; see the notes after the results.", "structure": {"cell": {"a": 4.416, "b": 8.103, "c": 8.586}, "sites": [["Mg", "8f", 0, 0.1653, 0.077], ["Co", "4c", 0, 0.8178, 0.25], ["In", "4c", 0, 0.4934, 0.25]], "relaxed_in": "r²SCAN", "starting_structure": "a guess, made by putting other elements into a known structure and scaling its cell"}, "values": {"mean_charges_e": {"Mg": 1.44, "Co": -1.97, "In": -0.9}, "mean_basin_volumes_Å3": {"Mg": 7.6, "Co": 31.0, "In": 30.5}}, "ground_state": {"method": "r²SCAN", "program": "our DFT code", "energy_above_hull_meV_per_atom": 153, "magnetic_order": "ferromagnetic", "kind_of_order_is_decided_in_this_method": false}, "notes_on_the_results": {"notes": ["The remaining notes are on the crystal's structure and ground state.", "The crystal's relaxation began in space group P6_3/mmc with 8 atoms in the primitive cell, and didn't keep that symmetry.", "The magnetic order is undecided, since an order that lay near or below parallel spins in rougher runs has no final run on this structure."]}, "run_times": {"this_property": ["Our DFT code, r²SCAN single point with Bader charges, with its SCF unconverged (32 atoms, 216 k-points, spin-polarised): 15 min on 16 vCPUs (AMD EPYC).", "Our DFT code, r²SCAN single point with Bader charges (32 atoms, 216 k-points, spin-polarised): 15 min on 32 vCPUs (Intel Xeon).", "Together these used 12 vCPU-hours."]}}